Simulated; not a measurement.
{"formula": "FeAuSn2", "space_group": "P-3m1", "property": "relaxed structure and formation energy", "method": {"name": "r²SCAN", "program": "our DFT code", "known_error": "On magnetic metals in our tests, it missed measured formation enthalpies by 0.08 eV per atom and volumes by 2% on average. Its competing phases and elements may have used any of our builds. Put on one zero, their energies agreed within 0.13 meV per atom in nine of ten, but about one magnetic run in fifty ended in another state."}, "notes": ["A learned potential took the relaxation's first steps, and DFT finished it. No distortion of lower symmetry was looked for, except any that an order of spins or orbitals brings, so the crystal may be unstable against one.", "The values with spin–orbit coupling rest on a further run, with no atom moved and the spins started along c. All the others leave it out. In our tests on six compounds, our DFT code and VASP differed by 0.01 eV per atom on average in the coupling's effect on the formation energy.", "The hull is built from a list of measured and predicted phases of these elements, in the same method. Most of those were relaxed by a learned potential and then loosely by DFT, which in a few left the potential's cell as it was.", "In our tests the cohesive energies of 22 transition metals missed by 0.4 eV per atom on average, and a compound carries its elements' errors in proportion.", "The states at the Fermi level are averaged over about 0.1 eV.", "Our list of phases has no other structure of this formula, so none was compared.", "r²SCAN puts the magnetic metals Cr, Fe and Co too low in energy beside many of their compounds, so one that has been made can seem unstable, most of all where that element is among its competing phases. In our tests, the formation energies of CoSb, Co₂P, Zr₂Co, HfCo₂, FeGe, FeSi and Cr₃Si lay about 0.1 to 0.2 eV per atom above measured ones, but those of Pt's alloys with Cr or Fe (CrPt₃, FePt, FePt₃ and Fe₃Pt) lay about as far below. r²SCAN puts grey tin, the reference for Sn, about 0.1 eV per atom too far below white tin, the metal (against the real difference in Mehl et al., arXiv:2010.07168). So a metal's formation energy can be about 0.1 eV too high for each Sn atom, as our fit to measured intermetallics also finds, with a wide scatter. That changes its energy above the hull only where elemental Sn is a competing phase.", "A non-collinear magnetic order, of which none was calculated, may be lower.", "r²SCAN can give a metal moments that are too large, or that the real one lacks, and can choose the wrong order."], "caution": "Some of these results are doubtful; see the notes after them.", "values": {"formation_energy_eV_per_atom": 0.022, "energy_above_hull_meV_per_atom": 94, "cohesive_energy_eV_per_atom": 3.63, "band_gap_eV": 0.0, "states_at_fermi_level_per_eV_per_atom": 0.41, "unenhanced_sommerfeld_coefficient_mJ_per_K2_per_mol_of_atoms": 0.96, "density_g_per_cm3": 9.84, "volume_Å3_per_atom": 20.68, "magnetic_order": "antiferromagnetic", "kind_of_order_is_decided_in_this_method": true, "net_moment_μB_per_formula_unit": 0.0, "formation_energy_with_spin_orbit_eV_per_atom": 0.011, "band_gap_with_spin_orbit_eV": 0.0, "states_at_fermi_level_with_spin_orbit_per_eV_per_atom": 0.41, "dimensions_of_bonding": 3, "is_polar": false, "nearest_neighbours_Å": {"Fe–Au": 2.64, "Fe–Sn": 2.72}, "neighbours": {"Fe": "2 Au at 2.64 Å and 6 Sn at 2.72 Å", "Au": "2 Fe at 2.64 Å and 6 Sn at 2.86 Å", "Sn": "3 Fe at 2.72 Å, 3 Au at 2.86 Å and 3 Sn at 3.40 Å"}, "lowest_mixture_of_other_formulas": [{"formula": "Au2Sn3", "space_group": "Pnma", "share_of_atoms": 0.625, "formation_energy_eV_per_atom": -0.115, "structure_is_from": "our own calculations"}, {"formula": "Fe", "share_of_atoms": 0.25}, {"formula": "Sn", "share_of_atoms": 0.125}], "energy_above_that_mixture_meV_per_atom": 94}, "structure": {"cell": {"a": 4.253, "c": 5.281}, "sites": [["Fe", "1a", 0, 0, 0], ["Au", "1b", 0, 0, 0.5], ["Sn", "2d", "1/3", "2/3", 0.2222]], "relaxed_in": "r²SCAN", "before_relaxation": {"source": "a guess, made by putting other elements into another crystal's structure, and relaxing or resizing it with learned potentials", "space_group": "P-3m1", "cell": {"a": 4.194, "c": 5.378}, "sites": [["Fe", "1a", 0, 0, 0], ["Au", "1b", 0, 0, 0.5], ["Sn", "2d", "1/3", "2/3", 0.2204]]}}, "notes_on_the_results": {"notes": ["The formation energy is relative to ferromagnetic bcc Fe, fcc Au and grey Sn.", "The relaxed crystal is itself among the listed phases, one built by analogy with a form of NiAuSn₂.", "In its magnetic order, a distortion strains the crystal by up to 0.9% and shifts atoms by up to 0.02 Å, which is averaged out in the structure that is given."]}, "run_times": {"relaxation_and_ground_state": ["The learned potential PET-OMat, first guess at the structure, which DFT may not use (4 atoms): 10 s on 4 vCPUs (AMD EPYC).", "Our DFT code, r²SCAN single point, 6 runs: from 5 s (4 atoms, 525 k-points, light settings) to 16 s (8 atoms, 243 k-points, spin-polarised, light settings) on 4 vCPUs, summing to 56 s.", "Our DFT code, r²SCAN single point, 7 runs (spin-polarised): from 6 s (8 atoms, 288 k-points, light settings) to 54 s (16 atoms, 832 k-points) on 16 vCPUs, summing to 2.5 min.", "Our DFT code, r²SCAN relaxation (4 atoms, 525 k-points, spin-polarised, 6 steps): 22 s on 4 vCPUs (Intel Xeon).", "Our DFT code, r²SCAN relaxation, 4 runs (spin-polarised): from 13 s (8 atoms, 224 k-points, 5 steps) to 38 s (16 atoms, 120 k-points, 5 steps) on 16 vCPUs (AMD EPYC), summing to 1.8 min.", "Our DFT code, r²SCAN single point with band energies (8 atoms, 1,664 k-points, bands at 366 k-points, spin-polarised): 42 s on 16 vCPUs (AMD EPYC).", "Our DFT code, r²SCAN single point with density of states (8 atoms, 120 k-points, 960-point k-mesh for the density of states, spin-polarised): 12 s on 16 vCPUs (AMD EPYC).", "Our DFT code, r²SCAN+SOC single point with density of states (8 atoms, 120 k-points, 960-point k-mesh for the density of states): 47 s on 16 vCPUs (AMD EPYC).", "Together these used 1.7 vCPU-hours."]}}